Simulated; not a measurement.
{"reaction": "SnH3(NHtBu) → SnH2 + tBuNH2", "what": "Reductive elimination of H–NHtBu from (tert-butylamido)trihydridotin, in the gas", "ligands": {"NHtBu": "tert-butylamido"}, "about": "Each species is calculated as one uncharged molecule in vacuum, in its lowest form found, whatever its form in a real solid, liquid or vapour. Molecules are chosen to fill series, and some have never been made.", "series": ["Reductive elimination of H–NHtBu from MH3(NHtBu), in the gas", "Reductive elimination of H–X from SnH3X, in the gas"], "method": {"program": "The DFT code, in Gaussian basis sets, with all electrons and scalar relativity (X2C).", "structures": "Shapes, conformers and spins were searched with the learned potential OrbMol-v2. The lowest few of each spin were then relaxed in PBE0-D3(BJ), which also gave the harmonic vibrations. That used x2c-TZVPPall on C and H, and the energies' basis on other atoms.", "energies": "Single points on those structures, each with a search for lower electronic states, in x2c-TZVPPall (quadruple zeta from K on) with added diffuse functions, and with no counterpoise correction. Open shells are unrestricted, and so is a singlet where that lowers it. Each species has the spin that is lowest in ωB97M-V, which is the main method. ωB97M(2) is a double hybrid.", "CCSD(T)": "On restricted Hartree–Fock orbitals, in x2c-TZVPPall, plus MP2's change on going to x2c-QZVPPall with added diffuse functions. Hf to Hg instead have cc-pwCVTZ-PP and cc-pwCVQZ-PP, with core potentials. The valence is correlated, with any shells just under it, and the rest is frozen. It isn't extrapolated to a complete basis.", "thermal_terms": "An ideal gas at 1 bar, of rigid rotors with PBE0-D3(BJ)'s unscaled harmonic vibrations. The entropy of modes under about 100 cm⁻¹ is damped by Grimme's formula. Only one conformer counts, so entropies and free energies of floppy molecules are rough. All the methods share these terms, and the spin–orbit shift.", "charges_and_bond_orders": "Intrinsic charges and spin populations come from the DFT code's own form of intrinsic atomic orbitals, and bond orders are Wiberg–Mayer indices in similar orbitals.", "spin_orbit_coupling": "Its shift is that of self-consistent two-component PBE0, in a triple-zeta basis with spin–orbit core potentials on heavy atoms. A light degenerate radical has its first-order lowering instead, and a free F, Cl or Br atom has its hydride's shift plus that lowering (an atom's from the DFT code's built-in PBE atom)."}, "check_against_measurements": "This reaction counts as unchecked, as the check had too few cases like it. On 16 measured enthalpies of reductive elimination (of H2, CH4, SiH4 or a halogen, mostly from groups 13 and 14), ωB97M-V is off by a mean of 11 kJ/mol (3.7%), and passes the marks that were set beforehand.", "check_of_the_search": "Of 139 random reactions that were searched again, with 2.5 times the effort and other random starts, 0 of 263 species and 2 of 32 saddles came out over 4 kJ/mol lower. The largest fall in a barrier was 41 kJ/mol (13%). The reaction enthalpies moved by a mean of 0.1 kJ/mol (0.04%). That leaves out 1 whose repeat hadn't ended.", "products_less_reactants": {"enthalpy_at_298_K_kJ_per_mol": {"ωB97M-V": 67.3, "PBE0-D3(BJ)": 69.3, "r²SCAN-D4": 75.0, "ωB97M(2)": 72.4, "CCSD(T)": 66.5}, "agreement": "The 5 values agree on its sign. They span 9 kJ/mol, or 13% of ωB97M-V's.", "its_parts_kJ_per_mol": {"ωB97M-V electronic energy": 65.0, "spin–orbit shift": -1.2, "PBE0-D3(BJ) zero-point energy": 0.8, "heating to 298 K": 2.7}, "PBE0-D3(BJ)_entropy_at_298_K_J_per_mol_K": 152, "ωB97M-V_Gibbs_energy_at_1_bar_kJ_per_mol": {"298 K": 22, "500 K": -10, "700 K": -40}, "D3(BJ)_dispersion's_part_of_PBE0's_value_kJ_per_mol": 11.7}, "barrier": {"path": "One step, in the reactant's spin, in which a hydrogen moves from the centre to the ligand, which leaves. No other mechanism was searched, and one may be faster.", "search": "It's the lowest found in 24 tries with the learned potential OrbMol-v2, refined in PBE0-D3(BJ). Only the potential's own saddle, which lies close by, was followed downhill to both sides.", "check_against_measurements": "This reaction counts as unchecked, as the check had too few cases like it. A check on 9 measured activation energies (of β-hydride elimination from alkyls of B, Al and Ga, and of the decay of SiH4, Si2H6 and GeH4) missed its marks, as only 5 gave a saddle in PBE0. With ωB97M-V added for such saddles, 9 of the same cases give one, and ωB97M-V is off by a mean of 10 kJ/mol (6.3%), and most on Si2H6, whose saddle lies under its products. Its changes between like molecules are 83% off, and too few are clear for a verdict.", "from_the_separate_reactants_to_the_saddle_without_tunnelling": {"enthalpy_at_298_K_kJ_per_mol": {"ωB97M-V": 200.1, "PBE0-D3(BJ)": 182.6, "r²SCAN-D4": 172.7, "ωB97M(2)": 198.1, "CCSD(T)": 190.7}, "agreement": "The 5 values agree on its sign. They span 27 kJ/mol, or 14% of ωB97M-V's.", "its_parts_kJ_per_mol": {"ωB97M-V electronic energy": 206.9, "spin–orbit shift": -0.2, "PBE0-D3(BJ) zero-point energy": -6.5, "heating to 298 K": -0.1}, "PBE0-D3(BJ)_entropy_at_298_K_J_per_mol_K": 1, "ωB97M-V_Gibbs_energy_at_1_bar_kJ_per_mol": {"298 K": 200, "500 K": 200, "700 K": 200}, "D3(BJ)_dispersion's_part_of_PBE0's_value_kJ_per_mol": 0.1}, "saddle_in_PBE0-D3(BJ)": {"imaginary_wavenumber_cm⁻¹": 1370, "breaking": [{"bond": "Sn–H", "length_Å": 1.784, "order": 0.7}, {"bond": "Sn–N", "length_Å": 2.17, "order": 0.82}], "forming": [{"bond": "N–H", "length_Å": 1.594, "order": 0.26}], "moving_hydrogen's_intrinsic_charge_e": 0.1, "centre's_intrinsic_charge_e": 0.47, "atoms_Å": "Sn 0.000 0.000 0.000; H -1.669 0.398 0.215; H 0.787 0.652 1.388; H 1.040 -0.390 -1.396; C 2.806 2.212 -0.802; C 1.551 2.418 -1.639; C 1.938 2.771 -3.070; C 0.703 3.534 -1.033; N 0.791 1.163 -1.652; H 3.422 1.416 -1.225; H 3.399 3.128 -0.767; H 2.550 1.940 0.224; H 2.531 1.968 -3.512; H 2.526 3.691 -3.100; H 1.048 2.922 -3.687; H -0.197 3.702 -1.628; H 1.260 4.473 -0.983; H 0.397 3.272 -0.017; H 0.144 1.125 -2.432"}}, "rates": {"method": "Transition-state theory for this one path, with no tunnelling or recrossing. It's capped where the step or its reverse would outrun the collisions of hard spheres 5 Å across. It's the forward rate alone, in the high-pressure limit, so a small molecule at a reactor's pressure can be far slower, and a surface far faster. The rates aren't checked against measurements, and an error of 10 kJ/mol changes one 8-fold at 300 °C. The methods share their entropies, whose error can be tenfold too, and isn't in the spread.", "200 °C": {"log10_of_the_rate_per_s": {"ωB97M-V": -9.1, "PBE0-D3(BJ)": -7.1, "r²SCAN-D4": -6.0, "ωB97M(2)": -8.8, "CCSD(T)": -8.0}, "spread_across_methods_in_powers_of_ten": 3.0, "in_ωB97M-V": {"set_by": "the saddle", "ΔH_kJ_per_mol": 199, "log10_of_the_prefactor_of_exp(−ΔH/RT)_per_s": 12.9}}, "300 °C": {"log10_of_the_rate_per_s": {"ωB97M-V": -5.1, "PBE0-D3(BJ)": -3.6, "r²SCAN-D4": -2.6, "ωB97M(2)": -5.0, "CCSD(T)": -4.3}, "spread_across_methods_in_powers_of_ten": 2.5, "in_ωB97M-V": {"set_by": "the saddle", "ΔH_kJ_per_mol": 199, "log10_of_the_prefactor_of_exp(−ΔH/RT)_per_s": 13.0}}, "400 °C": {"log10_of_the_rate_per_s": {"ωB97M-V": -2.4, "PBE0-D3(BJ)": -1.0, "r²SCAN-D4": -0.3, "ωB97M(2)": -2.2, "CCSD(T)": -1.7}, "spread_across_methods_in_powers_of_ten": 2.1, "in_ωB97M-V": {"set_by": "the saddle", "ΔH_kJ_per_mol": 198, "log10_of_the_prefactor_of_exp(−ΔH/RT)_per_s": 13.0}}}, "species": [{"species": "SnH3(NHtBu)", "name": "(tert-butylamido)trihydridotin", "formula": "C4H13NSn", "spin": "singlet", "starts_relaxed": {"by the learned potential": 24, "by DFT, until clearly higher": 1}, "in_PBE0-D3(BJ)": {"bonds_to_the_centre": [{"ligand": "H", "count": 2, "distances_Å": {"Sn–H": 1.708}, "bond_order": 0.95, "relaxed_force_constant_N_per_m": 220, "ligand's_intrinsic_charge_e": -0.14}, {"ligand": "H", "count": 1, "distances_Å": {"Sn–H": 1.719}, "bond_order": 0.9, "relaxed_force_constant_N_per_m": 208, "ligand's_intrinsic_charge_e": -0.17}, {"ligand": "NHtBu", "count": 1, "distances_Å": {"Sn–N": 2.032}, "bond_order": 0.86, "relaxed_force_constant_N_per_m": 262, "ligand's_intrinsic_charge_e": -0.35}], "angles_degrees": {"H–Sn–H": [109, 111], "H–Sn–N": [104, 108, 113]}, "centre's_charge_e": {"intrinsic": 0.81, "Bader": 1.59}, "dipole_moment_D": 0.76, "highest_filled_level_eV": -6.46, "orbital_gap_eV": 6.14, "zero_point_energy_kJ_per_mol": 414.7, "entropy_at_298_K_J_per_mol_K": 401, "strongest_harmonic_infrared_bands_[cm⁻¹,km/mol]": [[680, 120], [698, 138], [1255, 105], [1896, 167], [1945, 285]], "atoms_Å": "Sn 0.000 0.000 0.000; H -1.150 -0.958 0.823; H 1.593 -0.546 0.340; H -0.256 -0.035 -1.688; C 1.781 2.813 1.522; C 0.620 2.972 0.539; C 1.156 2.990 -0.886; C -0.108 4.284 0.822; N -0.357 1.889 0.657; H 2.314 1.876 1.344; H 2.498 3.633 1.431; H 1.411 2.802 2.550; H 1.727 2.083 -1.109; H 1.828 3.837 -1.034; H 0.336 3.066 -1.603; H -0.927 4.421 0.115; H 0.571 5.136 0.746; H -0.527 4.279 1.831; H -0.760 1.880 1.586"}}, {"species": "SnH2", "name": "tin dihydride", "formula": "H2Sn", "spin": "singlet", "spins_tried": ["singlet", "triplet"], "starts_relaxed": {"by the learned potential": 18, "by DFT, until clearly higher": 6}, "in_PBE0-D3(BJ)": {"bonds_to_the_centre": [{"ligand": "H", "count": 2, "distances_Å": {"Sn–H": 1.774}, "bond_order": 0.97, "relaxed_force_constant_N_per_m": 176, "ligand's_intrinsic_charge_e": -0.16}], "angles_degrees": {"H–Sn–H": [91]}, "centre's_charge_e": {"intrinsic": 0.32, "Bader": 0.84}, "dipole_moment_D": 0.67, "highest_filled_level_eV": -6.62, "orbital_gap_eV": 3.63, "zero_point_energy_kJ_per_mol": 25.4, "entropy_at_298_K_J_per_mol_K": 230, "strongest_harmonic_infrared_bands_[cm⁻¹,km/mol]": [[786, 76], [1730, 846]], "atoms_Å": "Sn 0.000 0.000 0.000; H 1.169 0.105 -1.330; H 1.075 -1.102 0.882"}}, {"species": "tBuNH2", "name": "tert-butylamine", "formula": "C4H11N", "smiles": "CC(C)(C)N", "spin": "singlet"}], "run_times": ["search over shapes, conformers and spins, with the learned potential OrbMol-v2, 3 runs (3 to 19 atoms): 14 to 121 s each on 4 vCPUs (AMD EPYC, Intel Xeon).", "PBE0-D3(BJ) relaxations and vibrations, in the DFT code (19 atoms): 193 s on 8 vCPUs (AMD EPYC).", "single points in four functionals, with PBE0's charges and bond orders, in the DFT code, 2 runs (19 atoms): 107 to 119 s each on 8 vCPUs (AMD EPYC).", "PBE0-D3(BJ) relaxations and vibrations, in the DFT code, 2 runs (3 to 16 atoms): 31 to 38 s each on 4 vCPUs (AMD EPYC).", "single points in four functionals, with PBE0's charges and bond orders, in the DFT code, 2 runs (3 to 16 atoms): 17 to 60 s each on 4 vCPUs (AMD EPYC).", "PBE0 single points without and with spin–orbit coupling, in the DFT code, 2 runs (19 atoms): 16 s each on 8 vCPUs (AMD EPYC).", "CCSD(T) in a triple-zeta basis, and MP2 in a quadruple-zeta one, in the DFT code, 3 runs (16 to 19 atoms): 29 to 281 s each on 16 vCPUs (AMD EPYC).", "PBE0 single points without and with spin–orbit coupling, in the DFT code, 2 runs (3 to 16 atoms): 4 to 6 s each on 4 vCPUs (AMD EPYC).", "CCSD(T) in a triple-zeta basis, and MP2 in a quadruple-zeta one, in the DFT code (3 atoms): 6 s on 4 vCPUs (AMD EPYC).", "search for the saddle point, with the learned potential OrbMol-v2 (19 atoms): 360 s on 4 vCPUs (AMD EPYC).", "PBE0-D3(BJ) saddle search and vibrations, in the DFT code (19 atoms): 118 s on 8 vCPUs (AMD EPYC)."]}